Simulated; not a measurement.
{"formula": "Ti3Mn2Pt", "space_group": "P4/mmm", "property": "electric field gradients and quadrupole couplings", "method": {"name": "r²SCAN", "program": "dft", "known_error": "These runs use's own PAW data, which differ from the ground state's."}, "notes": ["The gradients are for atoms at rest. Vzz is the tensor's principal value of largest size. A coupling is the size of eQVzz/h, for the isotope's tabulated quadrupole moment Q (Stone, IAEA, INDC(NDS)-0833, 2021). A site's number counts its element's sites in the structure's order.", "Spin–orbit coupling is left out, which can move the gradients at and beside Pt. In our tests it moved some heavy elements' by next to nothing, and Bi's in Bi₂Se₃ by over half.", "We haven't compared a gradient at Pt with measurement, so the known error doesn't cover it."], "caution": "Some of these results are doubtful; see the notes after them.", "values": {"sites": {"Ti1": {"Vzz_1e21_V_per_m2": -1.27, "asymmetry": 0.0, "isotope": "49Ti", "quadrupole_coupling_size_MHz": 7.61, "highest_NQR_line_MHz": 1.63}, "Ti2": {"Vzz_1e21_V_per_m2": 1.52, "asymmetry": 0.0, "isotope": "49Ti", "quadrupole_coupling_size_MHz": 9.08, "highest_NQR_line_MHz": 1.95}, "Mn": {"Vzz_1e21_V_per_m2": 2.05, "asymmetry": 0.0, "isotope": "55Mn", "quadrupole_coupling_size_MHz": 16.3, "highest_NQR_line_MHz": 4.9}, "Pt": {"Vzz_1e21_V_per_m2": -23.3, "asymmetry": 0.0, "Vzz_axis": "along c (towards a neighbouring Mn)"}}}, "structure": {"cell": {"a": 3.022, "c": 9.089}, "sites": [["Ti", "1a", 0, 0, 0], ["Ti", "2g", 0, 0, 0.3136], ["Mn", "2h", 0.5, 0.5, 0.1673], ["Pt", "1d", 0.5, 0.5, 0.5]], "relaxed_in": "r²SCAN", "starting_structure": "a calculated one from the Open Quantum Materials Database"}, "ground_state": {"method": "r²SCAN", "program": "dft", "energy_above_hull_meV_per_atom": null, "magnetic_order": "none"}, "notes_on_the_results": {"notes": ["By Löwdin's projections in the DFT code, Pt's d orbitals hold 8.96 electrons, and dxy + dx²−y² − (dxz + dyz)/2 − dz² is +0.07, with z along the axis of Vzz. These counts move charge from anions to cations, so they compare only between sites with like neighbours, and to about 0.03 electron. A positive imbalance makes Vzz more positive, but uneven p orbitals, which aren't counted, often outweigh it.", "The gradient at Pt is what is left of large parts that cancel.", "At Ti1, Ti2 and Mn, a coarser mesh of k-points may change the gradient by up to a quarter, or by 0.04 × 10²¹ V/m² where it is small.", "The remaining notes are on the crystal's structure and ground state.", "We don't give the energy above the hull, which is in doubt."]}, "run_times": {"this_property": ["r²SCAN single point with electric field gradients (6 atoms, 4,704 k-points): 79 s on 4 vCPUs (Intel Xeon).", "r²SCAN single point with electric field gradients on a coarser k-mesh as a check (6 atoms, 2,250 k-points): 29 s on 4 vCPUs (Intel Xeon).", "r²SCAN single point (6 atoms, 1,024 k-points): 22 s on 4 vCPUs (AMD EPYC).", "Together these used 8.7 vCPU-minutes."]}}